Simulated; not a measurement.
{"formula": "Ca2Mg3Rh", "space_group": "R-3m", "property": "optical response and colour of a metal", "method": {"name": "r²SCAN", "program": "dft", "known_error": "In our tests on 21 metals, its reflectance near 633 nm missed the measured one by 4 percentage points in the median, but by 19 to 28 in copper, TiN and AuAl₂, and in an earlier test by 38 in VN."}, "notes": ["The spectrum is that of independent particles, without local fields or spin–orbit coupling. The free electrons' damping isn't calculated, but taken as 0.1 eV. The transitions between bands are smeared by 0.1 eV, and their lifetimes, which would smooth peaks and dips, are left out.", "A reflectance is a flat surface's at normal incidence, and the colour is that of its mirror reflection in daylight. They and ε are means over polarisations. The film is free-standing and has that mean ε, and the sunlight is AM1.5G. The sphere is far smaller than the wavelength, and a value for a range is a mean over photon energy. The dip is the lowest clear local minimum from 390 to 750 nm, and its place is only rough.", "These are the figures of the magnetic order that is given, and can change much with that order. The plasma energy and colour can be far off if the moments are false.", "The lowest plasmon is taken as the first energy at which ε₁ rises through zero with an ε₂ under 2, or under 5 if that zero is sharp. The strongest peak of energy loss can lie far higher. Over 8 eV ε₁ often grazes zero, so the plasmon can be many eV wide, and another zero could have counted. Its energy hasn't been tested against measurement.", "The remaining notes are on the crystal's structure and ground state.", "r²SCAN can give a metal moments that are too large, or that the real one lacks, and can choose the wrong order."], "caution": "The crystal's structure or ground state is in some doubt; see the notes after the results.", "structure": {"cell": {"a": 5.993, "c": 13.755}, "sites": [["Ca", "6c", 0, 0, 0.3721], ["Mg", "9d", 0.5, 0, 0.5], ["Rh", "3a", 0, 0, 0]], "relaxed_in": "r²SCAN", "starting_structure": "a calculated one from the Alexandria database"}, "values": {"unscreened_plasma_energy_of_free_electrons_eV": 3.24, "least_unscreened_plasma_energy_over_polarisations_eV": 3.08, "polarisation_of_plasmon_and_onset": "none, as they are those of the mean ε", "lowest_plasmon_eV": 10.97, "interband_onset_eV": null, "reflectance_percent": {"450 nm": 63, "550 nm": 61, "633 nm": 57, "650 nm": 58}, "permittivity_at_633_nm": {"ε1": -5.4, "ε2": 15}, "dip_in_reflectance": {"wavelength_nm": 620, "reflectance_percent": 57}, "interband_ε2": {"0.5 eV": 57, "0.75 eV": 55, "1 eV": 41, "1.25 eV": 27, "1.5 eV": 21, "2 eV": 15, "3 eV": 6.6, "5 eV": 2.9}, "plasmonic_quality_−ε1/ε2_at_633_nm": 0.36, "colour_CIELAB": {"L*": 82, "a*": -2, "b*": -3, "C*": 3}, "sunlight_absorbed_by_an_opaque_piece_percent": 36, "daylight_through_a_10_nm_film_percent": 28, "width_of_hyperbolic_range_eV": 0.0, "absorption_of_a_small_sphere_in_water_um2_per_um3": {"400 to 700 nm": 22, "700 to 1350 nm": 5.6}, "mean_interband_ε2_from_800_to_2500_nm": 39}, "ground_state": {"method": "r²SCAN", "program": "dft", "energy_above_hull_meV_per_atom": 98, "magnetic_order": "ferromagnetic"}, "notes_on_the_results": {"notes": ["The free electrons' plasma energy is 3.24 eV (3.3 across c and 3.1 along c). With the transitions between bands, the lowest plasmon lies at 10.97 eV, where the mean ε₁ rises through zero and ε₂, with the free electrons' part, is 0.63.", "The mean ε₂ of the transitions between bands is already over 1 at 0.3 eV, the lowest energy that is looked at, so no onset is given. A clear window, in which it stays under 1 just above the plasmon, is looked for only where the plasmon lies under 5 eV.", "At 633 nm, depending on the polarisation, it reflects 55% across c and 62% along c, a contrast of 7 points.", "The absorption of a small sphere of it in water has no strong, clear peak between 0.5 and 5 eV, but rises to 106 μm² per μm³ by 5 eV. The sphere's plasmon needs ε₁ near −3.5 and a small ε₂.", "From 0.3 eV, the lowest energy that is looked at, to 0.76 eV, ε₁ is negative for one polarisation and positive for another. But to count as hyperbolic it has to be larger in size than ε₂ in both, and no such range is 0.05 eV wide. Within that stretch it comes nearest at 0.60 eV, where ε is −16 + 44i across c and 18 + 81i along c.", "The remaining notes are on the crystal's structure and ground state.", "The ground state leaves out spin–orbit coupling, which is strong on Rh, and can change or remove the moments, and with them the order and any gap."]}, "run_times": {"this_property": ["r²SCAN single point with independent-particle optics (6 atoms, 676 k-points, 338-point k-mesh for the optics, 92 bands, k·p interpolation between the k-points, spin-polarised): 1.8 min on 4 vCPUs (AMD EPYC)."]}}